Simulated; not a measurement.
{"formula": "LiAg2InCl6", "space_group": "R3", "property": "effective masses", "method": {"name": "r²SCAN without spin–orbit coupling or phonons, as the bare bands' conductivity masses, averaged over each edge's carriers at 300 K", "program": "The DFT code and BoltzTraP2 26.3.1", "known_error": "We have no test on bands as narrow as its holes', whose masses depend strongly on the functional, and whose real carriers often hop as small polarons, while in our tests the electrons' masses of 12 semiconductors were 8% off HSE06's."}, "notes": ["A carrier's mass is the harmonic mean over directions.", "The distance to the next band is the least at one k-point, among the states within 0.1 eV of the edge.", "Spin–orbit coupling on its heavy atoms can change the masses markedly.", "Coordinates of k are in the reciprocal axes of the conventional cell.", "The remaining notes are on the crystal's structure and ground state.", "r²SCAN puts Cu's and Ag's filled d levels too high, so such a compound's gap is typically 1 to 2 eV too narrow, and can close."], "caution": "Some of these results are doubtful; see the notes after them.", "structure": {"cell": {"a": 6.699, "c": 17.528}, "sites": [["Li", "3a", 0, 0, 0], ["Ag", "3a", 0, 0, 0.2151], ["Ag", "3a", 0, 0, 0.726], ["In", "3a", 0, 0, 0.51], ["Cl", "9b", 0.0013, 0.377, 0.7642], ["Cl", "9b", 0.0154, 0.6365, 0.264]], "relaxed_in": "r²SCAN", "starting_structure": "a calculated one from the Alexandria database"}, "values": {"electron_mass_mₑ": 0.47, "electron_masses_by_direction_mₑ": {"in the ab plane": 0.47, "along c": 0.49}, "electron_density_of_states_mass_mₑ": 0.45, "effective_density_of_conduction_states_at_300_K_per_cm3": 7.7e+18, "conduction_bottom_at": "Γ", "distance_to_the_next_conduction_band_eV": 1.64, "hole_mass_mₑ": 5.0, "hole_masses_by_direction_mₑ": {"in the ab plane": 4.7, "along c": 5.8}, "hole_density_of_states_mass_mₑ": 6.9, "effective_density_of_valence_states_at_300_K_per_cm3": 4.5e+20, "valence_top_at": "Γ", "distance_to_the_next_valence_band_eV": 0.0}, "ground_state": {"method": "r²SCAN", "program": "dft", "energy_above_hull_meV_per_atom": 13, "magnetic_order": "none"}, "notes_on_the_results": {"notes": ["With spin–orbit coupling the valence top is at a point near k = (0, 0, 0.25), so the holes' masses may differ from these."]}, "run_times": {"this_property": ["r²SCAN single point with band energies, 3 runs (10 atoms, 50 k-points): from 10 s (bands at 3 k-points) to 37 s (bands at 93 k-points) on 4 vCPUs (Intel Xeon), summing to 66 s.", "r²SCAN single point with band energies, 3 runs (10 atoms, 50 k-points): from 18 s (bands at 267 k-points) to 28 s (bands at 320 k-points) on 16 vCPUs (Intel Xeon), summing to 68 s.", "BoltzTraP2, band interpolation and Boltzmann transport (10 atoms, 5 bands, 379 irreducible k-points): 21 s on 4 vCPUs (AMD EPYC).", "Together these used 24 vCPU-minutes."]}}